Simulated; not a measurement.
{"series": "Loss of PMe3 from MH2(PMe3) as a neutral molecule, in the gas", "what_changes": "the central atom, M", "about": "These values are gathered from the members' own records, and the series may have further members that aren't given here. A pair of members is compared in the methods that have both. The methods disagree on it if two put it in opposite orders, each by more than any stated margin, and it's otherwise too close to tell if one is within that margin. Signs are counted likewise. A percentage is null where the mean size is within the margin. Agreement between methods doesn't show that they're right.", "quantities": [{"quantity": "the reaction's enthalpy at 298 K, in kJ/mol", "methods_and_checks": ["Single points, in Gaussian bases, on PBE0-D3(BJ) structures, with shared vibrational and spin–orbit terms. CCSD(T) is in a triple-zeta basis, with MP2's correction to quadruple zeta. A member may never have been made. The check that follows covers only the members that are marked as within it. On 25 measured binding enthalpies of neutral ligands (mostly CO on transition metals, and amines and ethers on group 13), ωB97M-V is off by a mean of 13 kJ/mol (12%), and misses the marks that were set beforehand."], "members": [{"member": "SiH2(PMe3)", "ωB97M-V": 157.9, "PBE0-D3(BJ)": 188.4, "r²SCAN-D4": 189.8, "ωB97M(2)": 160.2, "CCSD(T)": 155.7}, {"member": "GeH2(PMe3)", "ωB97M-V": 134.9, "PBE0-D3(BJ)": 159.0, "r²SCAN-D4": 164.6, "ωB97M(2)": 142.1, "CCSD(T)": 138.9}, {"member": "SnH2(PMe3)", "ωB97M-V": 110.7, "PBE0-D3(BJ)": 128.0, "r²SCAN-D4": 130.0, "ωB97M(2)": 115.7, "CCSD(T)": 111.0}], "agreement": {"margin": 4.0, "all methods": {"on_each_member's_sign": {"agree": 3, "disagree": 0}, "on_each_pair's_order": {"agree": 3, "disagree": 0}}, "PBE0-D3(BJ) against ωB97M-V": {"on_each_member's_sign": {"agree": 3, "disagree": 0}, "on_each_pair's_order": {"agree": 3, "disagree": 0}, "mean_difference": 24.0, "mean_absolute_difference_as_percent_of_the_mean_size": 17.8, "mean_absolute_difference_in_changes_between_members_as_percent_of_their_mean_size": 28.0}, "r²SCAN-D4 against ωB97M-V": {"on_each_member's_sign": {"agree": 3, "disagree": 0}, "on_each_pair's_order": {"agree": 3, "disagree": 0}, "mean_difference": 27.0, "mean_absolute_difference_as_percent_of_the_mean_size": 20.0, "mean_absolute_difference_in_changes_between_members_as_percent_of_their_mean_size": 26.7}, "ωB97M(2) against ωB97M-V": {"on_each_member's_sign": {"agree": 3, "disagree": 0}, "on_each_pair's_order": {"agree": 3, "disagree": 0}, "mean_difference": 4.83, "mean_absolute_difference_as_percent_of_the_mean_size": 3.6, "mean_absolute_difference_in_changes_between_members_as_percent_of_their_mean_size": 10.4}, "CCSD(T) against ωB97M-V": {"on_each_member's_sign": {"agree": 3, "disagree": 0}, "on_each_pair's_order": {"agree": 3, "disagree": 0}, "mean_difference": 0.7, "mean_absolute_difference_as_percent_of_the_mean_size": 1.6, "mean_absolute_difference_in_changes_between_members_as_percent_of_their_mean_size": 13.1}}}, {"quantity": "the length of the bond that breaks, in Å", "methods_and_checks": ["Relaxed in PBE0-D3(BJ), in the DFT code. On 33 measured gas-phase bond lengths, PBE0-D3(BJ) is off by a mean of 0.009 Å (0.5%), and passes the marks that were set beforehand."], "members": [{"member": "SiH2(PMe3)", "PBE0-D3(BJ)": 2.269}, {"member": "GeH2(PMe3)", "PBE0-D3(BJ)": 2.367}, {"member": "SnH2(PMe3)", "PBE0-D3(BJ)": 2.616}]}]}